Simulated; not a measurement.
{"material": "amorphous Sb₃₁As₂₆Se₃₂Te₁₁", "nominal_atomic_percent": {"As": 26.0, "Sb": 31.0, "Se": 32.0, "Te": 11.0}, "how_its_cells_were_made": "A learned potential (a NEP) cooled 6 melts of about 100 atoms (starting temperature 1200 K) at 0.7 K/ps, under 0.3 GPa, and another, PET-MAD, annealed them. VASP, in r²SCAN+rVV10 without spin, then relaxed each glass's atoms and volume at 0 K. The melts were cooled under a load, which was chosen to bring six trial glasses near their measured densities. So fast a quench leaves more disorder than a real glass has, and the composition may really crystallise or unmix.", "cell": "Number 5 of 6. One cell's values scatter about the glass's.", "atoms_in_the_cell": {"As": 26, "Sb": 30, "Se": 32, "Te": 11}, "structure": {"method": "A learned potential's quench, last relaxed in r²SCAN+rVV10 by our DFT code.", "cubic_cell_side_angstrom": 14.36, "positions_angstrom": {"As": [[6.78, 12.38, 5.94], [5.15, 9.23, 7.06], [4.82, 6.64, 9.44], [2.32, 1.9, 11.49], [7.71, 13.63, 4.04], [10.41, 10.57, 10.69], [8.13, 6.06, 12.21], [7.73, 13.6, 12.11], [4.42, 6.05, 12.79], [6.35, 6.98, 7.48], [6.52, 7.65, 10.96], [6.81, 10.27, 8.62], [12.14, 6.94, 9.23], [2.43, 3.87, 10.05], [6.18, 10.2, 4.98], [4.67, 5.32, 0.77], [8.59, 11.35, 7.25], [4.86, 4.13, 9.69], [4.42, 10.7, 14.06], [8.81, 13.09, 9.01], [5.59, 4.07, 12.03], [4.25, 2.2, 13.02], [7.98, 8.12, 9.01], [4.45, 11.57, 3.67], [11.17, 12.41, 9.2], [5.53, 10.25, 1.86]], "Sb": [[13.29, 3.13, 2.66], [11.25, 9.8, 3.72], [12.35, 6.24, 14.04], [9.08, 6.45, 3.8], [7.75, 11.89, 1.85], [1.48, 7.64, 7.73], [12.17, 9.18, 7.78], [9.09, 0.88, 7.46], [9.57, 8.4, 0.21], [13.82, 0.95, 9.13], [14.34, 6.8, 3.35], [0.77, 3.72, 6.07], [10.82, 5.5, 7.35], [9.94, 12.1, 12.84], [6.5, 4.01, 4.98], [2.43, 10.2, 4.74], [11.25, 1.92, 13.81], [3.49, 13.25, 13.77], [1.54, 13.98, 6.05], [4.98, 14.36, 7.38], [2.6, 8.67, 14.07], [12.84, 10.34, 11.98], [2.24, 12.32, 10.24], [10.26, 2.36, 9.72], [9.39, 2.04, 3.0], [5.48, 0.48, 3.14], [11.87, 13.52, 2.65], [5.61, 10.71, 11.39], [0.74, 3.37, 13.32], [0.33, 11.97, 1.39]], "Se": [[14.23, 5.86, 8.75], [11.89, 14.17, 10.7], [14.03, 8.59, 6.07], [1.14, 12.58, 12.62], [13.16, 5.04, 4.95], [8.14, 10.34, 13.56], [10.05, 7.43, 11.96], [6.74, 1.84, 8.07], [9.12, 3.75, 5.15], [12.4, 2.76, 7.94], [1.25, 2.51, 3.77], [8.79, 9.04, 2.98], [1.3, 9.54, 1.77], [2.81, 11.77, 6.85], [3.26, 9.91, 10.6], [3.22, 3.3, 0.63], [13.75, 1.38, 0.57], [4.2, 1.31, 5.22], [6.48, 6.41, 3.93], [6.43, 2.91, 2.61], [9.99, 14.3, 1.04], [9.66, 7.54, 6.14], [7.52, 6.75, 0.15], [13.58, 13.6, 7.23], [10.55, 12.33, 4.52], [11.76, 1.46, 4.2], [0.24, 5.46, 0.99], [13.66, 7.89, 12.45], [10.37, 3.74, 1.14], [11.98, 7.26, 2.56], [2.54, 1.03, 8.1], [3.52, 7.19, 1.71]], "Te": [[2.75, 5.81, 5.94], [8.73, 4.76, 9.11], [8.39, 1.74, 12.08], [11.73, 10.74, 1.1], [12.56, 4.11, 12.02], [6.55, 13.9, 0.17], [4.85, 13.43, 10.67], [14.35, 11.64, 4.2], [14.19, 10.25, 9.51], [1.97, 5.81, 11.79], [2.46, 13.75, 1.98]]}}, "density": {"method": "The volume that VASP's r²SCAN+rVV10 gave after the learned potential's quench.", "known_error": "It was about 4% under the measured density in 32 chalcogenide glasses and films.", "g_per_cm3": 5.35}, "thermal_conductivity": {"method": "Calculated by the harmonic theory of Allen and Feldman, in r²SCAN+rVV10 without spin, by our plane-wave PAW DFT code. That relaxed the cell's atoms again at its volume, to 0.003 eV/Å, and found its force constants by perturbation theory, at 300 eV and Γ. They were interpolated to 4×4×4 wavevectors, with the long-ranged forces of the Born charges. A mode's diffusivity sums its couplings to the others by the heat flux, and we gave that sum's delta function a Gaussian's standard deviation of 0.35 meV, which is four spacings of the lower half of the modes. The modes have Bose–Einstein statistics, and the structure is frozen at every temperature. Anharmonicity, the long free paths of sound waves, any electrons' heat and a film's interfaces are left out.", "known_error": "It usually reads low, and it failed its check on changes. For about 35 chalcogenide glasses and films at room temperature, it gave a median of about 0.75 of the measured value, and 0.6 to 1.15 for eight in ten. Most bulk selenides read about 0.7, as did Ge₂Sb₂Te₅, the best-measured film, while one laboratory's films and two Te-rich glasses mostly read high. It followed the changes among bulk Ge–Ga–Se glasses, but among like tellurides it did worse than assuming none. Other temperatures are unchecked, and many such glasses soften or crystallise below 600 K.", "at_300_k_w_per_m_k": 0.167, "along_x_y_and_z_at_300_k_w_per_m_k": [0.168, 0.169, 0.165], "by_temperature_w_per_m_k": {"100 K": 0.151, "150 K": 0.161, "200 K": 0.164, "250 K": 0.166, "300 K": 0.167, "400 K": 0.168, "500 K": 0.169, "600 K": 0.169}}, "dielectric_response": {"method": "Perturbation theory in r²SCAN+rVV10 by our DFT code, on one shifted k-point, with the ions' part from the harmonic modes at Γ. One soft mode can dominate that part in a cell.", "known_error": "These weren't checked against measurements, and defect levels in a quenched cell's gap can inflate them. In 99 chalcogenide cells the electronic constant was a median 6% above that of a method in VASP, and the static one 9%. In this cell, the program warned that the k-points may be too few for this response.", "electronic_dielectric_constant": 15.5, "static_dielectric_constant": 29.1, "mean_born_charges_e": {"As": 0.11, "Sb": 3.2, "Se": -2.36, "Te": -2.12}}, "run_times": ["r²SCAN+rVV10 relaxation, perturbation theory with a field and Allen–Feldman sums in our DFT code (99 atoms): 1,093 s on 16 vCPUs (AMD EPYC)."]}